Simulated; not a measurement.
{"formula": "RbFe2Se3", "space_group": "Cmcm", "property": "magnetic ground state among collinear orders", "method": {"name": "r²SCAN+rVV10", "program": "dft", "known_error": "On insulators without a U in our tests, it told rightly whether a magnet has a net moment or is an antiferromagnet in 124 of 135, missed measured ordered moments by 0.4 μB on average, and gave an order to 9 of 22 that really have none. Its competing phases and elements may have used one too. Put on one zero, their energies agreed within 0.13 meV per atom in nine of ten, but about one magnetic run in fifty ended in another state."}, "notes": ["The moments are spins alone, and a site's is that within a sphere whose radius is about 0.4 of its atom's shortest bond.", "Without a U, the gap in r²SCAN+rVV10 of a compound with moments on an open d shell can be several times too narrow."], "caution": "Some of these results are doubtful; see the notes after them.", "values": {"magnetic_order": "antiferromagnetic", "kind_of_order_is_decided_in_this_method": true, "net_moment_μB_per_formula_unit": 0.0, "site_moments_μB": {"Fe": [3.18, -3.18]}, "list_of_orders": [{"order": "the ground state's order (spins opposed in none of the Fe–Fe pairs at 2.69 Å, all at 2.85 Å and half at 6.15 Å)", "energy_meV_per_magnetic_atom": -504}, {"order": "spins opposed in none of the Fe–Fe pairs at 2.69 Å, all at 2.85 Å and none at 6.15 Å", "energy_meV_per_magnetic_atom": -499}, {"order": "spins opposed in all of the Fe–Fe pairs at 2.69 Å, all at 2.85 Å and all at 6.15 Å", "energy_meV_per_magnetic_atom": -303}, {"order": "spins opposed in all of the Fe–Fe pairs at 2.69 Å, none at 2.85 Å and all at 6.15 Å", "energy_meV_per_magnetic_atom": -116}, {"order": "parallel spins", "energy_meV_per_magnetic_atom": 0}]}, "structure": {"cell": {"a": 9.405, "b": 11.617, "c": 5.692}, "sites": [["Rb", "4c", 0, 0.1645, 0.25], ["Fe", "8e", 0.357, 0, 0], ["Se", "4c", 0, 0.6246, 0.25], ["Se", "8g", 0.2207, 0.8846, 0.25]], "relaxed_in": "r²SCAN+rVV10", "starting_structure": "a calculated one from the Materials Project"}, "measured": ["The measured magnetic order is antiferromagnetic, in stripes, with ferromagnetic rungs and antiferromagnetic legs, at 5 K, by neutron scattering, on a powder (Wang et al., arXiv:1607.00639, 2016).", "A real order can be non-collinear, or repeat over a longer distance than any of the few arrangements that are calculated."], "ground_state": {"method": "r²SCAN+rVV10", "program": "dft", "energy_above_hull_meV_per_atom": 0}, "notes_on_the_results": {"notes": ["By their coarse meshes of k-points, the list's energies can be several meV off.", "Spins are parallel out to 2.69 Å, and opposed in all of the Fe–Fe pairs at 2.85 Å and in all at 3.92 Å.", "This is the lowest state found from 27 collinear starts. The list's distances and energies, per Fe, are from rougher runs with fewer k-points, on one structure close to the final one. With the two compared states relaxed and with the full k-points, this state lies 469 meV per Fe below parallel spins. The list leaves out further states, from −113 up. In the list, the states at −303, −116 and 0 are metals."]}}